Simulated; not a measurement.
{"formula": "La2Ni4PdGa3", "space_group": "P-4m2", "property": "plasma frequency and Fermi velocity", "method": {"name": "r²SCAN", "program": "The DFT code and BoltzTraP2 26.3.1", "known_error": "In our tests on 28 metals, its plasma frequencies missed the measured ones by 13% in the median and were mostly too high, most of all in the magnets Fe and FeSn, at 1.7 and 2.6 times the measured."}, "notes": ["BoltzTraP2 interpolated the bands from 765 irreducible k-points. The sums over the Fermi surface are at 300 K, without spin–orbit coupling. The plasma frequency is Drude's, unscreened. All electrons are taken to have one mean free path λ, which isn't calculated. Correlations that make electrons heavier are left out.", "These are the figures of the magnetic order that is given, and can change much with that order."], "caution": "The crystal's structure or ground state is in some doubt; see the notes after the results.", "structure": {"cell": {"a": 4.11, "c": 10.242}, "sites": [["La", "2g", 0, 0.5, 0.2512], ["Ni", "1a", 0, 0, 0], ["Ni", "1b", 0.5, 0.5, 0], ["Ni", "2g", 0, 0.5, 0.6446], ["Pd", "1c", 0.5, 0.5, 0.5], ["Ga", "1d", 0, 0, 0.5], ["Ga", "2g", 0, 0.5, 0.8813]], "relaxed_in": "r²SCAN", "starting_structure": "a calculated one from the Alexandria database"}, "values": {"plasma_frequency_eV": 3.91, "rms_fermi_velocity_1e5_m_per_s": 3.9, "resistivity_times_mean_free_path_1e-16_ohm_m2": 13.4, "lowest_plasma_frequency_eV": 3.09, "highest_plasma_frequency_eV": 4.26, "resistivity_times_mean_free_path_along_best_axis_1e-16_ohm_m2": 11.2, "resistivity_times_mean_free_path_along_worst_axis_1e-16_ohm_m2": 21.6, "spin_polarisation_of_current_percent": 23}, "ground_state": {"method": "r²SCAN", "program": "dft", "energy_above_hull_meV_per_atom": 69, "magnetic_order": "ferromagnetic", "kind_of_order_is_decided_in_this_method": false}, "notes_on_the_results": {"notes": ["The plasma frequency is 4.26 eV in the ab plane and 3.09 along c, with a root mean square of 3.91.", "The resistivity times λ is 11.2 × 10⁻¹⁶ Ω m² in the ab plane and 21.6 along c, with a harmonic mean of 13.4.", "The mean plasma frequency is 3.06 eV for the majority spin and 2.43 eV for the minority spin, which add in squares. In these sums the two spins have 0.32 and 0.34 states per eV and atom, with root-mean-square velocities of 4.37 and 3.39 × 10⁵ m/s. With one relaxation time, the current's spin polarisation is 23%, in favour of the majority spin.", "The remaining notes are on the crystal's structure and ground state.", "The magnetic order is undecided, since the lowest states are too close to rank with confidence. DFT often gives a metal weak moments that the real one lacks, so this one's may not be real."]}, "run_times": {"this_property": ["r²SCAN single point with band energies, 8 runs (10 atoms, 576 k-points, spin-polarised): from 24 s (bands at 50 k-points) to 66 s (bands at 320 k-points) on 16 vCPUs (AMD EPYC), summing to 6.8 min.", "BoltzTraP2, band interpolation and Boltzmann transport, 4 runs (10 atoms, 19 bands): from 6 s (126 irreducible k-points) to 9 s (765 irreducible k-points) on 4 vCPUs (AMD EPYC), summing to 30 s.", "Together these used 1.8 vCPU-hours."]}}